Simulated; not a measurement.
{"material": "amorphous SiO₂/largely crystalline HfO₂ with an oxide layer of 50% B and 50% Ba, at 10.9×10¹⁴ cations/cm²", "family": "thinner and thicker dipole layers between amorphous silica and largely crystalline hafnia", "design": {"dopant": "B", "codopant": "Ba", "share": 50, "cations": 12}, "added_cations_1e14_per_cm2": {"B": 5.44, "Ba": 5.44}, "method": "Learned potentials made this structure. NEP89 quenched the two films, and PET-MAD relaxed them, and then, with every mass set to 25 u, melted the middle of the stack at 5000 K, held it at 3200 K for 4.5 ps, cooled it to 1400 K in 9 ps and then to 100 K, and relaxed it. r²SCAN at 500 eV (PAW, Γ point, dipole correction) then relaxed it for up to 12 steps, towards 0.12 eV/Å. Atoms tagged 0 stayed where the potentials put them, and those tagged 2 moved as one body. The undoped stacks' and crystalline oxides' values were calculated beforehand in the DFT code, with the same PAW files. A threshold shift is the vacuum step of a blank, which is the same stack with a layer of HfO₂, less this stack's. The blank's layer has as many cations as this one. What HSE06 adds to the blank is taken from a blank with eight. No cell was tested for whether bonds still join the silica to the hafnia.", "check_against_measurements": "At this dose the method failed its check. With La, Al and Y, mean shifts from the blank were 0.37 V off, where predicting no shift gives 0.29, though the three came out in the measured order. From the stack with no layer, which wasn't the check's zero, they were 0.20 V off. The measured values were interpolated or scaled from other doses, and the other elements and quantities are unchecked at this one. No measured shift was compared for B. No measured shift was compared for Ba.", "limits": "There is no silicon channel, gate metal or fixed charge, and the layer was put at the interface by hand. The potentials have no explicit long-range electrostatics. PET-MAD's energies favour large dipoles more than r²SCAN's do, so it probably exaggerates differences between layers. The slab's free faces can set its gap. The melt's height is fixed by an assumed volume for each oxide, which the added thickness mostly repeats.", "note": "This is one small glass. Its step scatters from glass to glass by 0.6 to 1.2 V, depending on the layer, so only the mean of many is a prediction. A state's shares are as the DFT code divides it among the atoms, and another division would give other shares.", "zero_of_the_shifts": "The blank only adds HfO₂ to HfO₂, which should shift nothing, yet its vacuum step lies 0.41 ± 0.05 V from that of the stack with no layer, for an unknown cause. So the zero of these shifts is unsure by about that much, and those from the blank were mostly more negative than the measured ones.", "threshold_shift_of_all_cells_V": {"mean": -1.171, "standard_error": 0.091, "cells": 126, "mean_from_the_stack_with_no_layer": -0.758}, "r2SCAN": {"vacuum_step_hafnia_less_silica_eV": -0.851, "slab_gap_eV": 4.313, "highest_filled_state_shares": {"O": 0.93, "Si": 0.0, "Hf": 0.03, "Ba": 0.03, "B": 0.0}, "lowest_empty_state_shares": {"O": 0.38, "Si": 0.0, "Hf": 0.61, "Ba": 0.0, "B": 0.0}, "threshold_shift_V": -1.22, "largest_force_left_eV_per_angstrom": 0.434, "dopants": {"B": {"effective_coordination_number": 2.79, "oxygen_bond_angstrom": 1.356, "share_of_its_oxygens_on_Si": 0.0, "share_of_its_oxygens_on_Hf": 0.65}, "Ba": {"effective_coordination_number": 5.55, "oxygen_bond_angstrom": 2.733, "share_of_its_oxygens_on_Si": 0.19, "share_of_its_oxygens_on_Hf": 0.58}}, "Si_O_Si_bridges": 47, "oxygens_on_one_Si": 2, "O_O_bonds": 0}, "structure_from_the_learned_potentials": {"cell_angstrom": [10.5, 10.5, 31.0], "elements": "O O O Si O O Si Si O O O O O O Si O O Si Si O O O Si O O Si Si Si Si O O O Si Si O O O O O O O O O Si O Si O O O O O O Si Si Si O Si O Si O Si O O Si O Si Si O O O O O O O Hf Hf O O O Hf O O O Hf O Hf Hf O O O O Hf O Hf O O Hf O Hf O Hf O O Hf O Hf O O O O O O Hf O O O O Hf Hf Hf O O O O O Hf O Hf O O O Hf Hf Hf O O Hf O Hf O O O O O Ba O O Ba O O O O B B O B Ba O O O O O O Ba B B Ba O Ba O B", "tags": "010101000100110001111001111100000010100001110011001100111000000011110011212111122111122221111111211112222122122221112211222111121211211221221121111111111111111111111111111", "positions_angstrom": [[1.491, 1.993, 8.996], [4.801, 4.457, 12.393], [9.067, 2.102, 5.49], [4.597, 9.249, 11.94], [9.126, 8.83, 7.648], [2.86, 2.754, 12.677], [10.117, 4.784, 8.372], [3.852, 3.66, 6.659], [1.049, 8.034, 7.715], [4.69, 8.782, 10.393], [8.272, 7.332, 5.648], [5.706, 0.946, 8.217], [7.34, 2.158, 9.9], [0.336, 10.092, 9.302], [5.2, 6.271, 7.274], [8.322, 10.027, 5.453], [3.523, 3.583, 8.219], [0.685, 0.994, 10.02], [3.292, 4.302, 11.982], [0.069, 4.525, 12.859], [8.817, 8.882, 11.854], [2.605, 4.09, 5.747], [10.39, 8.672, 8.65], [1.621, 0.742, 11.344], [9.035, 6.273, 11.771], [8.387, 2.112, 11.13], [7.541, 9.89, 11.593], [9.64, 4.709, 11.594], [1.323, 4.971, 6.122], [8.034, 4.657, 5.844], [4.728, 7.453, 6.268], [4.507, 6.543, 8.721], [7.152, 0.854, 8.968], [3.943, 8.838, 6.564], [2.564, 7.36, 10.295], [4.949, 4.838, 6.569], [10.104, 4.672, 10.0], [9.481, 3.463, 7.668], [6.614, 1.457, 5.771], [8.233, 0.871, 7.749], [0.058, 4.29, 5.382], [7.333, 10.067, 9.973], [2.588, 4.13, 10.508], [3.815, 7.867, 9.372], [1.112, 4.947, 7.75], [1.286, 8.006, 6.102], [9.842, 1.7, 10.559], [3.734, 1.876, 10.322], [4.82, 10.1, 6.137], [6.773, 6.34, 7.535], [8.414, 3.595, 11.773], [10.046, 7.655, 9.824], [9.26, 3.594, 6.051], [5.319, 1.043, 6.627], [2.804, 2.909, 9.454], [2.528, 5.709, 12.487], [3.067, 1.4, 11.732], [9.29, 6.03, 7.733], [9.034, 8.709, 6.023], [0.013, 8.662, 5.374], [8.076, 6.075, 6.651], [2.578, 8.879, 5.714], [1.52, 6.485, 5.625], [8.101, 0.973, 6.126], [6.201, 9.3, 12.336], [2.354, 7.217, 11.91], [9.794, 7.666, 11.386], [0.764, 7.699, 12.178], [3.565, 8.89, 8.143], [4.25, 2.17, 6.231], [4.02, 0.229, 12.314], [7.894, 0.904, 12.144], [6.856, 5.334, 24.92], [2.776, 1.556, 19.894], [4.144, 5.571, 25.02], [1.492, 7.044, 20.061], [0.721, 10.224, 21.648], [8.47, 0.123, 20.515], [6.033, 9.744, 15.462], [4.26, 1.668, 25.059], [8.168, 0.219, 25.062], [10.405, 6.3, 16.866], [5.48, 3.861, 21.424], [9.515, 8.922, 21.283], [5.729, 3.305, 18.073], [6.925, 7.261, 24.233], [1.362, 3.527, 23.45], [5.222, 7.284, 25.452], [10.441, 3.451, 25.039], [0.91, 3.625, 18.173], [0.093, 3.699, 21.127], [1.602, 10.434, 19.81], [2.519, 6.661, 21.935], [1.728, 3.284, 19.985], [8.264, 1.268, 22.727], [2.647, 3.79, 21.859], [9.518, 9.041, 24.855], [1.273, 1.501, 16.118], [3.966, 5.281, 21.246], [8.171, 8.067, 20.074], [9.215, 2.142, 21.049], [7.984, 8.019, 25.626], [8.271, 6.144, 23.088], [9.134, 5.071, 24.613], [5.651, 1.918, 23.626], [4.635, 8.93, 21.182], [2.674, 2.077, 23.977], [4.854, 5.358, 23.205], [8.722, 3.343, 19.246], [2.29, 4.983, 24.456], [2.938, 10.46, 25.219], [8.443, 8.974, 23.144], [6.346, 3.839, 23.471], [7.385, 6.173, 15.426], [1.052, 10.475, 17.783], [5.284, 5.345, 19.031], [10.217, 6.731, 25.099], [4.133, 8.898, 24.689], [6.539, 7.14, 19.375], [10.187, 1.794, 17.549], [4.591, 3.618, 25.534], [5.452, 10.478, 25.179], [7.979, 3.258, 24.518], [8.619, 0.712, 17.383], [0.282, 8.736, 19.667], [9.31, 5.419, 21.351], [3.397, 9.63, 22.829], [9.345, 1.763, 24.396], [2.588, 5.207, 19.739], [0.166, 0.313, 25.006], [8.058, 3.693, 21.864], [6.731, 3.817, 19.868], [6.788, 0.078, 23.553], [9.634, 4.742, 17.974], [6.872, 1.733, 20.147], [2.837, 7.311, 24.915], [1.647, 0.181, 23.486], [2.871, 8.836, 20.15], [1.253, 6.788, 23.708], [5.758, 8.732, 23.286], [0.252, 1.841, 22.877], [0.029, 5.102, 23.127], [0.795, 8.757, 23.822], [10.326, 5.868, 19.597], [5.716, 0.709, 17.734], [6.564, 7.518, 17.29], [7.782, 5.644, 17.75], [1.407, 3.824, 15.036], [7.539, 5.619, 20.371], [9.579, 3.43, 16.423], [3.227, 0.096, 16.742], [4.767, 5.014, 16.632], [7.154, 0.527, 20.688], [7.21, 6.413, 16.738], [0.001, 7.186, 21.756], [1.264, 6.692, 16.832], [6.145, 4.22, 14.472], [3.51, 8.188, 12.618], [1.847, 7.201, 17.957], [5.509, 8.954, 19.338], [8.376, 8.949, 14.976], [1.848, 6.616, 15.609], [0.163, 1.549, 19.644], [9.741, 6.734, 14.433], [1.965, 0.508, 16.811], [7.194, 9.339, 15.184], [9.259, 8.825, 17.666], [5.177, 7.039, 21.032], [3.996, 7.927, 16.517], [6.231, 10.362, 21.469], [5.18, 4.564, 17.816]]}, "structure_after_r2SCAN": {"cell_angstrom": [10.5, 10.5, 31.0], "elements": "O O O Si O O Si Si O O O O O O Si O O Si Si O O O Si O O Si Si Si Si O O O Si Si O O O O O O O O O Si O Si O O O O O O Si Si Si O Si O Si O Si O O Si O Si Si O O O O O O O Hf Hf O O O Hf O O O Hf O Hf Hf O O O O Hf O Hf O O Hf O Hf O Hf O O Hf O Hf O O O O O O Hf O O O O Hf Hf Hf O O O O O Hf O Hf O O O Hf Hf Hf O O Hf O Hf O O O O O Ba O O Ba O O O O B B O B Ba O O O O O O Ba B B Ba O Ba O B", "tags": "010101000100110001111001111100000010100001110011001100111000000011110011212111122111122221111111211112222122122221112211222111121211211221221121111111111111111111111111111", "positions_angstrom": [[1.491, 1.993, 8.996], [4.821, 4.28, 12.503], [9.067, 2.102, 5.49], [4.568, 9.226, 11.943], [9.126, 8.83, 7.648], [2.796, 2.697, 12.668], [10.117, 4.784, 8.372], [3.852, 3.66, 6.659], [1.049, 8.034, 7.715], [4.654, 8.771, 10.395], [8.272, 7.332, 5.648], [5.706, 0.946, 8.217], [7.331, 2.147, 9.904], [0.342, 10.096, 9.263], [5.2, 6.271, 7.274], [8.322, 10.027, 5.453], [3.523, 3.583, 8.219], [0.687, 0.984, 10.007], [3.326, 4.232, 12.039], [0.098, 4.514, 12.772], [8.796, 8.819, 11.87], [2.605, 4.09, 5.747], [10.39, 8.672, 8.65], [1.616, 0.689, 11.315], [9.015, 6.234, 11.659], [8.389, 2.085, 11.128], [7.539, 9.855, 11.578], [9.646, 4.676, 11.551], [1.323, 4.971, 6.122], [8.034, 4.657, 5.844], [4.728, 7.453, 6.268], [4.507, 6.543, 8.721], [7.152, 0.854, 8.968], [3.943, 8.838, 6.564], [2.556, 7.326, 10.292], [4.949, 4.838, 6.569], [10.127, 4.638, 9.973], [9.481, 3.463, 7.668], [6.614, 1.457, 5.771], [8.233, 0.871, 7.749], [0.058, 4.29, 5.382], [7.342, 10.052, 9.956], [2.654, 4.118, 10.532], [3.795, 7.856, 9.372], [1.112, 4.947, 7.75], [1.286, 8.006, 6.102], [9.833, 1.668, 10.538], [3.722, 1.837, 10.314], [4.82, 10.1, 6.137], [6.773, 6.34, 7.535], [8.426, 3.57, 11.741], [10.059, 7.669, 9.826], [9.26, 3.594, 6.051], [5.319, 1.043, 6.627], [2.814, 2.904, 9.467], [2.596, 5.68, 12.505], [3.045, 1.368, 11.727], [9.29, 6.03, 7.733], [9.034, 8.709, 6.023], [0.013, 8.662, 5.374], [8.076, 6.075, 6.651], [2.578, 8.879, 5.714], [1.52, 6.485, 5.625], [8.101, 0.973, 6.126], [6.181, 9.277, 12.294], [2.342, 7.16, 11.907], [9.818, 7.626, 11.389], [0.766, 7.638, 12.173], [3.565, 8.89, 8.143], [4.25, 2.17, 6.231], [4.008, 0.207, 12.311], [7.9, 0.863, 12.128], [5.849, 5.2, 24.548], [1.786, 1.453, 19.299], [3.137, 5.438, 24.648], [0.536, 6.951, 19.72], [-0.284, 10.157, 21.236], [7.482, -0.007, 20.111], [5.108, 9.825, 15.161], [3.254, 1.535, 24.687], [7.161, 0.086, 24.69], [9.34, 6.539, 16.728], [4.517, 3.716, 21.064], [8.532, 8.799, 20.94], [4.808, 3.176, 17.64], [5.919, 7.128, 23.862], [0.355, 3.394, 23.079], [4.216, 7.15, 25.081], [9.435, 3.318, 24.667], [-0.1, 3.634, 17.756], [-0.877, 3.568, 20.764], [0.558, 10.326, 19.362], [1.543, 6.535, 21.56], [0.728, 3.193, 19.574], [7.275, 1.119, 22.348], [1.657, 3.618, 21.45], [8.512, 8.908, 24.483], [0.281, 1.496, 15.748], [2.99, 5.118, 20.877], [7.163, 7.915, 19.78], [8.269, 2.005, 20.697], [6.978, 7.886, 25.254], [7.264, 6.011, 22.717], [8.127, 4.937, 24.242], [4.644, 1.784, 23.254], [3.643, 8.798, 20.843], [1.668, 1.944, 23.606], [3.848, 5.225, 22.833], [7.768, 3.313, 18.858], [1.283, 4.85, 24.085], [1.932, 10.327, 24.847], [7.436, 8.841, 22.773], [5.339, 3.706, 23.1], [6.372, 6.074, 15.125], [-0.058, 10.398, 17.34], [4.288, 5.162, 18.686], [9.211, 6.597, 24.728], [3.127, 8.764, 24.317], [5.534, 7.001, 19.039], [9.17, 1.857, 17.099], [3.585, 3.485, 25.162], [4.445, 10.345, 24.808], [6.972, 3.125, 24.146], [7.572, 0.879, 16.82], [-0.73, 8.619, 19.279], [8.315, 5.292, 21.002], [2.389, 9.51, 22.464], [8.339, 1.63, 24.024], [1.616, 5.086, 19.365], [-0.84, 0.18, 24.635], [7.09, 3.532, 21.472], [5.778, 3.671, 19.498], [5.781, -0.055, 23.182], [8.642, 4.792, 17.646], [5.872, 1.593, 19.733], [1.83, 7.178, 24.543], [0.641, 0.048, 23.114], [1.877, 8.808, 19.804], [0.247, 6.655, 23.336], [4.752, 8.599, 22.914], [-0.765, 1.727, 22.502], [-0.977, 4.968, 22.755], [-0.211, 8.624, 23.45], [9.393, 5.756, 19.309], [4.294, 0.593, 17.552], [5.504, 7.455, 16.944], [6.748, 5.621, 17.448], [1.151, 3.876, 15.009], [6.532, 5.484, 20.036], [8.494, 3.565, 16.033], [2.102, -0.094, 16.266], [3.65, 4.805, 16.32], [6.164, 0.402, 20.302], [6.186, 6.373, 16.412], [-0.985, 7.082, 21.421], [0.241, 6.739, 16.597], [5.914, 3.58, 14.793], [3.473, 8.17, 12.624], [1.006, 7.127, 17.664], [4.535, 8.848, 19.012], [7.431, 8.937, 14.77], [0.742, 6.564, 15.341], [-0.839, 1.48, 19.208], [8.72, 6.664, 14.265], [0.871, 0.412, 16.382], [6.264, 9.397, 14.911], [8.049, 8.994, 17.429], [4.166, 6.902, 20.659], [3.029, 7.808, 15.912], [5.242, 10.257, 21.102], [4.161, 4.405, 17.473]]}, "run_times": ["melt and quench of 2 cells with the learned potential PET-MAD, 64 runs (171 atoms): 2,115 to 7,243 s each on 4 vCPUs (AMD EPYC, Intel Xeon).", "r²SCAN relaxation, 126 runs (171 atoms): 145 to 894 s each on 16 vCPUs (AMD EPYC, Intel Xeon).", "HSE06 single point, 4 runs (171 atoms): 556 to 896 s each on 16 vCPUs (AMD EPYC, Intel Xeon)."]}